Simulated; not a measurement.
{"formula": "NaCd2OsO6", "space_group": "P2_1/c", "property": "orbital make-up of the electronic states", "method": {"name": "r²SCAN, with Löwdin's projections of the states", "program": "our DFT code", "known_error": "In our tests on 61 crystals, our DFT code and VASP agreed within 0.05 eV on a centre and 1 point on a share nine times in ten, but another choice of orbitals often changes a share by 10 to 60% of itself, and typically moves a centre by 0.1 eV, or by 0.3 for an early metal's d and 0.7 for a metal's p."}, "notes": ["Our DFT code projects the states on free atoms' orbitals, made orthogonal by Löwdin's method, and our own script averages over energy, so counts and shares are approximate.", "A shell's centre is the mean energy of the middle 80% of its filled states, over all its element's atoms, and its marks are the means around their 10% and 90% points. Its count includes its share of the bonds, so a formally empty shell has one too.", "What a shell has below the lowest energy that is counted, as in the 2s bands of N, O and F, is left out, so its count can be short.", "In our tests against measurement (in arXiv:1505.05245 and arXiv:2007.11150), r²SCAN put the d states of Zn and Cd 1.6 to 3.2 eV too high.", "Energies are from the valence-band top, and states are counted down to −12 eV, or −17 for Cd 4d. A shell may have gaps between its marks, so its centre is a mean and needn't be a level. Weight in a distant band can pull a mark far out, and the centre too.", "The shares of the highest filled and the lowest empty state are means over any states that are degenerate with them. Those within 0.3 eV can differ, since a flatter band nearby can outweigh that state.", "The rest of the states lies in shells that aren't named, such as most elements' outer s, or in no orbital, as between the atoms. Most metals' empty p shells aren't projected on, so their neighbours' counts and shares take in part of that weight.", "These states are calculated without spin–orbit coupling, which would split Os 5d.", "The remaining notes are on the crystal's structure and ground state.", "The magnetic orders were compared without spin–orbit coupling, which is strong on Os, and can change which is lowest.", "r²SCAN can choose the wrong magnetic order, or give one to a crystal that really has none."], "caution": "The crystal's structure or ground state is in some doubt; see the notes after the results.", "structure": {"cell": {"a": 5.546, "b": 5.585, "c": 9.768, "beta": 124.67}, "sites": [["Na", "2a", 0, 0, 0], ["Cd", "4e", 0.23, 0.0422, 0.7346], ["Os", "2d", 0.5, 0, 0.5], ["O", "4e", 0.1723, 0.0803, 0.2792], ["O", "4e", 0.2451, 0.6553, 0.0413], ["O", "4e", 0.443, 0.2188, 0.0763]], "relaxed_in": "r²SCAN", "starting_structure": "a calculated one from the Alexandria database"}, "values": {"filled_shells": {"Cd 4d": {"electrons_per_atom": 9.9, "centre_eV": -7.58, "lower_mark_eV": -8.1, "upper_mark_eV": -5.7}, "Os 5d": {"electrons_per_atom": 4.8, "centre_eV": -6.04, "lower_mark_eV": -7.9, "upper_mark_eV": -1.8}, "O 2p": {"electrons_per_atom": 5.0, "centre_eV": -3.44, "lower_mark_eV": -7.0, "upper_mark_eV": -1.5}}, "shares_within_0.3_eV_of_the_valence_band_top_percent": {"O 2p": 47, "Os 5d": 42, "Cd 4d": 1, "the rest": 10}, "shares_within_0.3_eV_of_the_conduction_band_bottom_percent": {"Os 5d": 45, "O 2p": 43, "Cd 4d": 1, "the rest": 11}, "shares_of_the_highest_filled_state_percent": {"O 2p": 52, "Os 5d": 40, "Cd 4d": 1, "the rest": 7}, "shares_of_the_lowest_empty_state_percent": {"Os 5d": 45, "O 2p": 37, "Cd 4d": 1, "the rest": 16}}, "ground_state": {"method": "r²SCAN", "program": "our DFT code", "energy_above_hull_meV_per_atom": 39, "magnetic_order": "antiferromagnetic"}, "notes_on_the_results": {"notes": ["The remaining notes are on the crystal's structure and ground state.", "The ground state's band edges weren't searched for again with spin–orbit coupling, so its gap with that may be too wide.", "Without a U, the gap in r²SCAN of a compound with moments on an open d shell can be several times too narrow."]}, "run_times": {"this_property": ["Our DFT code, r²SCAN single point with density of states (40 atoms, 96 k-points, 360-point k-mesh for the density of states, spin-polarised): 4.3 min on 16 vCPUs (Intel Xeon)."]}}